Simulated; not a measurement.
{"formula": "SrCuTeF", "space_group": "P4/nmm", "property": "point defect", "of": {"defect": "Cu on Sr's site"}, "method": {"name": "r²SCAN supercell at one k-point, searched from several starting structures in PBEsol, corrected for its size, and set against HSE06's band edges", "program": "VASP 6.6.1, with our DFT code for the band edges and the permittivity, and pydefect 0.10.1 for the correction", "known_error": "This sort of defect wasn't checked systematically, but donors' levels deeper than 0.1 eV were 0.4 eV from measured ones on average, and anion vacancies' 0.6 eV; formation energies were 0.5 eV off for Schottky and Frenkel pairs, nearly all in halides, and a like calculation of neutral oxygen vacancies was 0.8 eV off."}, "notes": ["Charges from +1 to −3 were calculated, in a supercell of 48 atoms whose images lie 9.5 Å apart. There, at one mean-value k-point, away from Γ, VASP relaxed 14 defect structures with PBEsol, and then, with r²SCAN, the best at each charge that the defect held. A relaxation stops, often at its first step in the second functional, once it is predicted to gain under 4 meV more in the first or 8 meV in the second, and that gain is counted. One that runs out of steps may have up to 50 meV left. The size correction (after Kumagai and Oba) uses a static permittivity of 12.1 to 13.1 by axis.", "Where Cu has a partly filled d or f shell, its levels are less sure, since r²SCAN misplaces such a shell.", "The remaining notes are on the crystal's structure and ground state.", "r²SCAN puts Cu's and Ag's filled d levels too high, so such a compound's gap is typically 0.6 to 1.1 eV too narrow, and can close.", "With spin–orbit coupling a gap in r²SCAN is usually too narrow, so it needn't be nearer the real one than the gap without."], "caution": "Some of these results are doubtful; see the notes after them.", "values": {"host_band_gap_eV": 2.54, "stable_charges": [0, -1, -3], "further_charges_may_be_stable": true, "transition_levels": [{"charges": "0/-1", "above_valence_band_eV": null, "below_conduction_band_eV": null}, {"charges": "-1/-3", "above_valence_band_eV": 2.33, "below_conduction_band_eV": 0.21}], "formation_energy_with_fermi_level_at_valence_band_top_eV": {"0": null, "-1": 1.55, "-3": 6.21}, "formation_energy_with_fermi_level_in_mid_gap_eV": 0.28, "growth_for_these_energies": {"favours_the_defect": "most", "chemical_potentials_from_elements_at_0_K_eV": {"Cu": 0.0, "Sr": -3.86}, "in_equilibrium_with": ["the phases into which the crystal would decompose, in its place", "elemental Cu", "solid Cu₇Te₄ from OQMD", "solid SrTe from the Materials Project"]}}, "structure": {"origin_choice": 2, "cell": {"a": 4.24, "c": 9.206}, "sites": [["Sr", "2c", 0.25, 0.25, 0.3542], ["Cu", "2a", 0.75, 0.25, 0], ["Te", "2c", 0.25, 0.25, 0.8262], ["F", "2b", 0.75, 0.25, 0.5]], "relaxed_in": "r²SCAN", "starting_structure": "a calculated one from the Materials Project"}, "ground_state": {"method": "r²SCAN", "program": "our DFT code", "energy_above_hull_meV_per_atom": 11, "magnetic_order": "none"}, "notes_on_the_results": {"notes": ["Aligned by the mean electrostatic potential, HSE06's valence-band top lies 0.51 eV below r²SCAN's, and its conduction-band bottom 0.20 eV above r²SCAN's, whose gap is 1.84 eV with the supercell's settings. These values leave out spin–orbit coupling, which narrows the ground state's gap by 0.15 eV. Unless it is said below, a deep level stays put while those edges move, so its depth changes by that edge's shift.", "The level (0/−1) isn't settled: at a charge of 0, its hole might trap itself in so polar a crystal, and no distortion that would trap it was calculated. The level (−1/−3) is where those two charges cross, but the charge −2 may be stable between them, since the search for a trapped hole found only one that has at most a quarter of its orbital on any one atom, and whose depth this method can't give. Such a carrier can still be a small polaron that one atom shares with its neighbours. By r²SCAN or r²SCAN+rVV10, with the self-interaction taken out, most that we examined had over two thirds of their orbital on seven atoms. The charge of −1 may not be stable at all, since the state at a charge of −2 may lie lower. It isn't known whether the defect can turn positive.", "At a charge of −1, it has 4 Cu at 2.51 Å and 5 Te at 2.64 to 3.08 Å, where Sr had 4 F at 2.51 Å and 4 Te at 3.43 Å (of which 4 F are now 4.38 to 4.40 Å away), and lies 2.2 Å off the site. At a charge of −3, it has 4 Cu at 2.36 to 2.68 Å, 1 F at 2.36 Å, 2 Te at 2.72 Å and 1 Sr at 3.24 Å, where Sr had 4 F at 2.51 Å and 4 Te at 3.43 Å (of which 2 Te are now 4.23 Å away and 3 F are now 3.35 to 4.05 Å away), and lies 1.3 Å off the site, and one Cu atom has moved 2.6 Å towards the defect's site.", "These energies put the crystal 11 meV per atom above its competing phases of other formulas, which is within the functional's error, so it is taken as level with them, which narrows the chemical potentials' range or fixes them.", "These further numbers aren't settled. A state at a charge of −2 isn't counted, since a carrier might trap itself more deeply. If it is counted, then by r²SCAN's own states, at −1, −2 and −3, the metastable (−2/−3) lies 0.53 eV below the conduction-band bottom. At a charge of −2 the search for a trapped hole found one that is bound by 1.74 eV, but only 17% of it lies on its leading atom. The distortion that traps the hole costs 0.76 eV, so that its light would peak at 0.04 eV. With a calculated band mass of 0.93 free-electron masses, a hydrogen-like model would bind the hole at a charge of 0 by roughly 0.082 eV.", "These numbers aren't settled, and are only for information. With the Fermi level at the valence-band top, the formation energy came out at 1.47 eV or less at a charge of 0. A bound isn't a run's energy, but that of the next charge with a weakly bound carrier added.", "F₂ is taken as no richer than at 1000 K and 1 bar, and all else is at 0 K. With the Fermi level less than 0.99 eV below the conduction-band bottom its energy is below zero, so it would form until it had pushed the Fermi level back.", "The size correction reaches 1.7 eV, so the energy at a charge of −3 is less sure. At a charge of −1 it has moved so far that it is really an interstitial beside a vacancy. Only the nearest neighbours are listed, so longer bonds may be left out. HSE06 often makes so wide a gap too narrow, by a few tenths of an eV or, in the widest, by over 2 eV, so levels may lie further from one edge or both than is given, and one just inside the true gap may be missed. The edges' error also passes into the formation energies of charged states, and of those with a shallow or localised carrier."]}, "run_times": {"this_property": ["Our DFT code, r²SCAN single point (8 atoms, 64 k-points): 6 s on 4 vCPUs (AMD EPYC).", "Our DFT code, HSE06 single point (8 atoms, 64 k-points): 17 s on 16 vCPUs (AMD EPYC).", "Our DFT code, r²SCAN single point with band energies (8 atoms, 128 k-points, bands at 4 k-points): 9 s on 4 vCPUs (AMD EPYC).", "Our DFT code, r²SCAN DFPT Γ-point phonons, permittivity and Born charges with their ground state (8 atoms, 100 k-points, further k-points of its own for the field's response): 28 s on 16 vCPUs (AMD EPYC).", "pydefect, finite-size charge corrections, 25 runs: 2 to 6 s each on 4 vCPUs (AMD EPYC), summing to 80 s.", "Its runs, timed or not, include those on the perfect crystal, and any on an element, but not those behind its hull of competing phases."]}}